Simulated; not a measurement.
{"step": "SiH3N(CH3)2* → SiH2N(CH3)2* + H*", "covered_by": "F*, 25 in the cell, or 16.3 a nm²", "face": "NbSi₂(10-12)", "about": "Part of a network of reactions for the thermal atomic layer deposition of NbSi2 on itself. The slab was cut from the crystal at rev-vdW-DF2's lattice (a = 4.810, c = 6.607 Å), and is 7.6 Å thick, with its lowest 52% of atoms held and Si outermost. In rev-vdW-DF2 it had the lowest surface energy, by only 1 to 3%, of 24 endings of 6 low-index faces that aren't polar, each in its smallest cell, at chemical potentials midway between those of the film's equilibria with its two neighbouring solids. In rev-vdW-DF2's tests of this slab with Cl, CO and an adatom, a finer k-mesh than the energies' moved an energy of adsorption by up to 0.006 eV (0.5%), a wider cell (where the site was the same) by 0.01 eV (1.0%), and more held layers by 0.03 eV (2.5%), where the percentages are of those energies' mean size.", "method": "Plane-wave PAW DFT in our DFT code. rev-vdW-DF2 made the structures and vibrations, from starts that learned potentials proposed, and r²SCAN+rVV10, optB88-vdW and RPBE are single points on those structures. optB88-vdW is close kin to rev-vdW-DF2, so their agreement shows little. RPBE has no dispersion, so it binds large fragments too weakly, to the slab and to each other. A star marks what is adsorbed. Energies are electronic, with no zero-point energy unless they say so. PET-MAD ran with D3 dispersion. The slab is Nb27Si60, with its lowest 45 atoms held, in a cell of 1.53 nm² by 27.5 Å, with a dipole correction. Its k-mesh is 2×2 shifted for structures and 3×3 shifted for energies, which are extrapolated from a Gaussian smearing of 0.2 eV. Each energy had a search for lower electronic states. rev-vdW-DF2's also tested for a magnet, and the other methods have spin only where it found one. In a bond or a structure the slab's atoms are marked (s) and the layer's (l), and z is from the slab's highest atom under the layer alone. Atoms count as bonded within 1.22 times the sum of their covalent radii plus 0.1 Å, and hollows of different stacking aren't told apart. Wavenumbers are with the slab held still, so by the reduced mass the stretch of a bond to one of its atoms is too low, by up to about half where that atom is much the lighter. The layer is held still too, so the stretch of a heavy atom's bond to one of its light atoms can be several times too low. The layer's copies are spectators, and whatever the equation names is added to them. Every structure has that same count, which stay whole on the slab but are arranged anew, and its energy is taken against the layer alone, as its own search arranged it, which needn't be the lowest way. What is added can squeeze the spectators into the rest of a small cell, which can cost more than on a wide face at this coverage. Only a metal atom that is added, bare or in a complex, may bond to spectators, and not if one of its ligands is their like. Any other bond to one counts as another species, and so as another step. Whether such a layer would form, or last at a process's temperature, isn't tested here. Each reactant and product is at its lowest found, in a cell of its own with the whole layer. But SiH3N(CH3)2* was sought by landing the free molecule, so a lower form may lie behind a barrier. A path may pass through such a form, and the values still count from the given one.", "the_layer_alone_in_rev-vdW-DF2": {"copies_by_their_bonds": {"F to 1 Si": 13, "F to 1 Nb and 1 Si": 10, "F to 2 Nb and 1 Si": 2}, "copies_under_a_slab_atom": 3, "it_rebuilds_the_face": "It moves atoms of the slab by up to about 1.6 Å."}, "search": "The learned potential PET-MAD began 18 scans and 40 guesses with the bonds half made, tried tops in 112 further arrangements of the spectators, and refined the lowest. DFT tried 2 of its lowest paths, and a lower one may exist. Moves between sites, of the spectators too, are taken to be faster than the step.", "known_errors": ["Against 15 barriers of small molecules on Ru, Rh, Ir and NiAl, derived from measurements (three are those of functionals that match molecular beams, one of them RPBE), the mean absolute error was 0.41 eV (46% of the mean size) in rev-vdW-DF2, 0.50 (55%) in r²SCAN+rVV10, 0.35 (39%) in optB88-vdW and 0.16 (18%) in RPBE. On average rev-vdW-DF2 put the 7 from the gas 0.56 eV (77%) too low, the 5 splittings on the surface 0.29 eV (31%) too low and the 3 recombinations 0.28 eV (22%) too high. In rev-vdW-DF2, 29 differences between them of over 0.2 eV (0.87 on average) were 58% off, and 86% had the right sign. So rev-vdW-DF2 missed our pass mark (0.2 eV and 25%, with differences under 50% off and 85% right in sign). RPBE met it. Trends between faces are barely tested. No measured case had a halogen, a precursor or a large ligand, or was on Mo or a silicide.", "That check is of clean faces. Among spectators only two values were checked, water's binding among O on Ru and CO's barrier to burning among O on Rh (with 0.44 of a layer, against the measured 0.5), and the mean absolute error was 0.18 eV (20% of the mean size) in rev-vdW-DF2, 0.33 (37%) in r²SCAN+rVV10, 0.18 (21%) in optB88-vdW and 0.27 (30%) in RPBE. These are too few for a pass.", "A lower arrangement may exist. A fragment that is no step's reactant has seldom had such a start.", "Of 161 random states and tops on covered faces, a search twice as long from another seed found one lower by over 0.1 eV for 29 (18%), by 1.12 eV at most, and only a higher one for 25. It found one for 1 of the 2 that had none.", "In 14 random cases with no spin in the narrower cells, VASP's r²SCAN+rVV10 gave the saddles' heights over their two ends within 0.008 eV of this program's on average (1.0% of their mean size), and 0.04 eV at worst."], "outcome": "The top is a saddle that was converged on DFT's forces, with a negative curvature along its mode. DFT relaxations from its two sides gave the structures before and after it. Those could stop at 0.05 eV/Å, so either may be a shelf and no true minimum.", "top_above_the_reactants_eV": {"covered": {"rev-vdW-DF2": 0.93, "r²SCAN+rVV10": 0.78, "optB88-vdW": 1.06, "RPBE": 1.3, "range": "0.52 eV, 51% of their mean size (0.28 eV without RPBE)"}, "clean": {"rev-vdW-DF2": 0.06, "r²SCAN+rVV10": 0.06, "optB88-vdW": 0.08, "RPBE": 0.08}}, "top_above_the_free_molecule_eV": {"covered": {"rev-vdW-DF2": 0.4, "r²SCAN+rVV10": 0.25, "optB88-vdW": 0.37, "RPBE": 1.39, "range": "1.14 eV, 189% of their mean size (0.15 eV without RPBE)", "signs": "agree"}, "clean": {"rev-vdW-DF2": -1.64, "r²SCAN+rVV10": -1.78, "optB88-vdW": -1.45, "RPBE": -0.47}}, "rise_of_the_top_from_the_clean_face_eV": {"rev-vdW-DF2": 2.04, "r²SCAN+rVV10": 2.03, "optB88-vdW": 1.82, "RPBE": 1.86, "range": "0.22 eV, 11% of their mean size (0.22 eV without RPBE)", "signs": "agree"}, "rates": {"about": "By transition-state theory, at kT/h over the highest in free energy of the top and the two sides, with no tunnelling, diffusion or count of equivalent paths. Where two fragments meet, a constant is per site, and is to be multiplied by both coverages. The adsorbate's atoms vibrate harmonically on a rigid slab, with imaginary modes and those under 50 cm⁻¹ raised to that, which understates the entropy of what is loosely bound. They leave out the layer's own vibrations and the entropy of its arrangements. The products apart have no energy here, so no rise to them is counted.", "°C": [200, 300, 400], "forward": {"rev-vdW-DF2_zero_point_change_to_the_top_eV": -0.03, "rev-vdW-DF2_prefactor_over_the_top_at_300_°C_per_s": "5.8e+11", "log10_rate_constant_per_s": {"rev-vdW-DF2": [2.2, 3.9, 5.1], "r²SCAN+rVV10": [3.8, 5.2, 6.2], "optB88-vdW": [0.8, 2.7, 4.1], "RPBE": [-1.8, 0.6, 2.3], "range": [5.6, 4.6, 3.9], "range_without_RPBE": [3.0, 2.5, 2.1]}}, "from_the_gas": {"about": "Of an ideal gas that is trapped at every collision, and then either leaves or takes this step, on 15 sites a nm². It assumes a free way to where the path begins, which may be a ready hole in the layer, so the real chance may be orders of magnitude lower.", "collisions_per_site_and_s_at_10_Pa": [9300.0, 8500.0, 7800.0], "log10_chance_per_collision_if_the_way_in_is_free": {"rev-vdW-DF2": [-9.2, -8.3, -7.6], "r²SCAN+rVV10": [-7.7, -7.0, -6.5], "optB88-vdW": [-8.9, -8.1, -7.4], "RPBE": [-19.8, -17.0, -15.0], "range": [12.1, 10.0, 8.5], "range_without_RPBE": [1.5, 1.3, 1.1]}}}, "in_rev-vdW-DF2": {"apart": {"SiH3N(CH3)2*": "it lies clear of the slab", "H*": "H to 2 Nb"}, "along_the_path": {"before": {"eV_against_the_top_on_the_structures_mesh": -0.82, "parting_Si10–H12_Å": 1.66, "bonded": "H to 1 Si"}, "top": {"eV_against_the_top_on_the_structures_mesh": 0.0, "parting_Si10–H12_Å": 2.34, "bonded": "Si to 1 Si; H to 1 Si"}, "after": {"eV_against_the_top_on_the_structures_mesh": -0.34, "parting_Si10–H12_Å": 3.1, "bonded": "Si to 1 Si; H to 2 Si"}}, "at_the_top": {"bonds_to_the_slab_Å": {"Si10–Si(s)": [2.75], "H12–Si(s)": [1.57]}, "own_bonds_Å": {"C1–N5": 1.46, "N5–C6": 1.46, "N5–Si10": 1.69, "Si10–H11": 1.48, "Si10–H13": 1.48}, "bader_charge_e": 0.12, "bader_charges_e": {"C1": 0.33, "N5": -1.45, "C6": 0.35, "Si10": 2.4}, "work_function_eV": {"the_layer_alone": 6.32, "with_it": 5.28}, "wavenumbers_cm-1": "645i 47 55 80 116 138 139 240 249 295 326 386 485 552 662 676 734 877 994 1044 1079 1130 1155 1278 1401 1427 1428 1441 1447 1472 1706 2207 2260 2927 2930 2977 2984 3045 3060", "to_the_nearest_spectators_Å": ["H2–F(l) 2.59", "H3–F(l) 2.59", "Si10–F(l) 2.93"], "structure_Å": "C1 0.00 0.00 2.97; H2 -0.44 0.94 2.61; H3 -0.49 -0.84 2.46; H4 -0.20 -0.08 4.05; N5 1.45 -0.03 2.75; C6 2.09 -1.21 3.31; H7 1.81 -1.31 4.37; H8 1.76 -2.13 2.78; H9 3.18 -1.14 3.24; Si10 2.19 1.09 1.73; H11 3.66 1.16 1.91; H12 1.64 -0.22 -0.13; H13 1.39 2.33 1.74; Si(s) 2.27 0.91 -1.02; F(l) -2.29 2.15 1.27; F(l) -0.03 -2.38 0.43; F(l) 3.62 -1.32 0.87"}}, "notes": ["SiH3N(CH3)2* is bound differently on the clean face (N to 1 Si; Si to 2 Nb and 1 Si; H to 1 Nb (×2)), so the two faces' values are of unlike states.", "The two faces' tops are bound in unlike ways, so their difference includes a change of path."], "doubts": ["Some of these results are doubtful; see the notes after them."], "notes_on_the_results": {"doubts": ["SiH3N(CH3)2*, with the layer, moves an atom of the slab by about 1.56 Å, so it doesn't simply lie on the face as that was cut.", "On PET-MAD 29 of 112 starts of SiH3N(CH3)2* broke up, so it may split where it reaches the slab, as most of those starts put it in a ready hole in the layer. Its state is only the lowest that stayed whole.", "In rev-vdW-DF2 2 of 3 starts of SiH3N(CH3)2* on the clean face didn't stay as they were. The lowest of those became SiH2N(CH3)2* + H*, 0.33 eV below the given state, which may be short-lived.", "On PET-MAD 14 of 112 starts of SiH3N(CH3)2* on the clean face broke up, so it may split as it lands. Its state is only the lowest that stayed whole.", "H*, with the layer, moves an atom of the slab by about 1.56 Å, so it doesn't simply lie on the face as that was cut.", "In rev-vdW-DF2 1 of 6 starts of H* didn't stay as they were. The lowest of those moved an atom of the surface by 2.3 Å, 0.95 eV below the given state, which may be short-lived.", "The top, with the layer, moves an atom of the slab by about 2.0 Å, so it doesn't simply lie on the face as that was cut."]}, "run_times": ["a search for a fragment's layers with the learned potential PET-MAD (123 atoms): 4,929 s on 16 vCPUs (AMD EPYC).", "anneals by molecular dynamics, and relaxations with a learned potential, and not DFT (112 atoms): 161 s on one shared H100.", "relaxations with a learned potential, and not DFT (112 atoms): 2 s on one shared H100.", "rev-vdW-DF2 relaxation of a slab in our DFT code, 5 runs (112 atoms): 68 to 360 s each on 16 vCPUs (AMD EPYC, Intel Xeon).", "rev-vdW-DF2 single point on a slab in our DFT code, with a search for lower electronic states, 4 runs (112 to 125 atoms): 45 to 264 s each on 16 vCPUs (AMD EPYC, Intel Xeon).", "a search for a fragment's poses with the learned potential PET-MAD (100 atoms): 944 s on 16 vCPUs (AMD EPYC).", "a search for a step's saddles with the learned potential PET-MAD, 2 runs (100 to 125 atoms): 520 to 3,084 s each on 16 vCPUs (AMD EPYC, Intel Xeon).", "a search for a fragment's poses among spectators with the learned potential PET-MAD (125 atoms): 2,196 s on 16 vCPUs (Intel Xeon).", "rev-vdW-DF2 search for a saddle and its ends in our DFT code, with the learned potential PET-MAD choosing the steps (125 atoms): 997 s on 16 vCPUs (AMD EPYC).", "r²SCAN+rVV10 single point on a slab in our DFT code, with a search for lower electronic states, 2 runs (112 to 125 atoms): 152 to 184 s each on 16 vCPUs (AMD EPYC).", "optB88-vdW single point on a slab in our DFT code, with a search for lower electronic states, 2 runs (112 to 125 atoms): 56 to 251 s each on 16 vCPUs (AMD EPYC, Intel Xeon).", "RPBE single point on a slab in our DFT code, with a search for lower electronic states, 2 runs (112 to 125 atoms): 42 to 63 s each on 16 vCPUs (AMD EPYC).", "rev-vdW-DF2 force constants of an adsorbate by finite differences in our DFT code, 3 runs (125 atoms): 443 to 678 s each on 16 vCPUs (AMD EPYC)."]}